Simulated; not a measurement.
{"formula": "Pb3Mn5V2O16", "space_group": "P-3m1", "property": "band gap", "method": {"name": "HSE06, without phonons or spin–orbit coupling, but for the values that name the coupling", "program": "dft", "known_error": "In our tests on 44 magnetic insulators of 3d metals, HSE06 missed the measured gap, mostly an edge of absorption, by 0.7 eV on average, and was usually too wide."}, "notes": ["The least direct gap is taken within one spin.", "That is with the moments along c, and is only an estimate, since a magnet's band edges may be other states in the two methods.", "The remaining notes are on the crystal's structure and ground state.", "r²SCAN+U can choose the wrong magnetic order, or give one to a crystal that really has none."], "caution": "The crystal's structure or ground state is in some doubt; see the notes after the results.", "structure": {"cell": {"a": 5.732, "c": 11.391}, "sites": [["Pb", "1a", 0, 0, 0], ["Pb", "2d", "1/3", "2/3", 0.2354], ["Mn", "2c", 0, 0, 0.3091], ["Mn", "3f", 0.5, 0, 0.5], ["V", "2d", "1/3", "2/3", 0.8628], ["O", "2d", "1/3", "2/3", 0.0088], ["O", "2d", "1/3", "2/3", 0.5844], ["O", "6i", 0.1664, 0.8336, 0.8168], ["O", "6i", 0.1773, 0.8227, 0.4071]], "relaxed_in": "r²SCAN+U (U = 1.7 eV on Mn and 1 eV on V)", "starting_structure": "a measured one from the Crystallography Open Database"}, "values": {"band_gap_eV": 1.63, "gap_type": "indirect", "valence_top_at": "A", "conduction_bottom_at": "M", "least_direct_gap_eV": 1.77, "least_direct_gap_at": "M", "band_gap_with_spin_orbit_eV": 1.6, "sizes_of_the_largest_moments_within_atomic_spheres_μB": {"Mn": 4.12}}, "ground_state": {"method": "r²SCAN+U", "program": "dft", "energy_above_hull_meV_per_atom": 0, "band_gap_eV": 0.85, "band_gap_with_spin_orbit_eV": 0.82, "magnetic_order": "ferromagnetic", "kind_of_order_is_decided_in_this_method": false}, "notes_on_the_results": {"notes": ["Both edges belong to the majority spin.", "The gap with spin–orbit coupling is HSE06's, less the 0.03 eV that the coupling takes from the gap in r²SCAN+U on this structure.", "The remaining notes are on the crystal's structure and ground state.", "The magnetic order is undecided, since the lowest states are too close to rank with confidence."]}, "run_times": {"this_property": ["HSE06 single point with band energies (26 atoms, 36 k-points, bands at 3 k-points, spin-polarised): 98 s on 16 vCPUs (AMD EPYC)."]}}